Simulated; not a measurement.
{"what": "Modifying a surface, as before an etch: added O, on 4H-SiC(0001), with one H on each top Si atom", "coverage": "6 O atoms in the cell, which is 6.1 per nm², or 1/2 for each (1×1) cell of the unreconstructed face", "series": "The coverage changes, through 1, 2, 6, 12 and 24 in the cell.", "method": "Plane-wave PAW DFT in our DFT code, with a smooth cutoff centred on 570 eV, a Γ-centred 3×3 mesh, a dipole correction, and Gaussian smearing of 0.02 eV, extrapolated to zero. Slabs and gases were relaxed in r²SCAN+rVV10. RPBE, rev-vdW-DF2 and HSE06 are single points on the r²SCAN+rVV10 structures and lattice, and of those only rev-vdW-DF2 has dispersion. The cell keeps the untreated lattice, so a modified layer can be strained. Energies have no zero-point, thermal or spin–orbit terms, and none is a barrier. Each slab's energy had a search for lower electronic states, spin-polarised ones included (a lighter one in HSE06). Each gas is the lowest of a few shapes, in each functional's own lowest spin, which needn't be the measured ground state.", "starting_surface": "C₄₈H₂₄Si₄₈, over 98.3 Å². The slab was cut from the bulk crystal, with 4 bilayers and an H-capped back. The lowest bilayer and its H are held. It ends on a hexagonally stacked bilayer, which is one of this polytype's two sorts of terrace.", "search": "Basin hopping with short anneals, on the learned potentials PET-MAD-XS and PET-MAD-S (1.6), which have no spin, tried 8,026 structures, with the added atoms on the surface, in its bonds and beneath it. From the lowest, 200 more were tried on another learned potential. The surface's own atoms could move, but none was added or lost. A structure didn't count if a molecule had come off, if two like added atoms had bonded, if one lay among the held atoms, or if it stood over 6 Å above the starting top. DFT calculated 17 of them and relaxed 6, with PET-MAD-S choosing the optimiser's steps. DFT ranked them without spin, apart from the few that had a search for lower states, and then tried 1 of the others again with spin. The lowest in this cell needn't be the real surface's form, nor one that it can reach.", "known_errors": "This kind's check against measurements passed for structures, and missed for energies and levels. In r²SCAN+rVV10, 25 bond lengths of adatoms on metals, Si and Ge were off by a mean 1.3% (0.03 Å), and the commonest site was right in all 30 layers, though for I on Ni(100) the lowest structure was a rebuilt one, and not the measured overlayer. It overbound H, O, Cl and I on metals by a mean 12% of the bond to the free atom (0.41 eV in 14 cases, against a mark of 8%), and by 28% in the four with a halogen. On those 14, rev-vdW-DF2 erred by 12% and RPBE by 5%. They take the lowest calculated coverage, which can be below the measured one. In r²SCAN+rVV10, eight changes of a work function, ionisation energy or electron affinity were off by a mean 38% (0.51 eV, against a mark of 25%), and 11 of 12 measured signs were right. The largest error was 87% (2.6 eV), for O on diamond, where the search found a rebuilt layer that the real surface needn't have. No binding energy was checked on a semiconductor. Against nine measured enthalpies of reactions among main-group gases, the bare electronic energies were off by a mean 2% (0.16 eV) in r²SCAN+rVV10, 8% in RPBE, 5% in rev-vdW-DF2 and 2% in HSE06. Against four of tungsten's fluorides, which also lack spin–orbit coupling, r²SCAN+rVV10 overbound by a mean 7% (0.9 eV). Removal energies haven't been checked against measurements, and aren't etch rates. They can jump by several eV between coverages, with how well the hole heals. Of about 1,600 whose remaining atoms another calculation also reached, a fifth were over 10% lower with the rest in its lowest known form. RPBE's removal energies can be far below the others'. In one test each on Si, TiN and HfO₂, relaxing the slabs in RPBE at its own volume raised them by 1, 5 and 19% (up to 0.65 eV), which closed under a fifth of that difference. A second search, twice as hard and from another seed, ended over 0.05 eV a cell above or below the first in 3 of 78 plain overlayers, and in 33 of 76 rebuilt layers. Those 33 differed by a median 3% of the mean reaction energy (0.04 eV), and four by over 10%. On the same structures and one k-point, VASP differed from our DFT code by a mean 0.7% in both 173 reaction energies (0.01 eV) and 100 removal energies (0.03 eV). Lower structures can still have been missed. A rebuilt layer's shift of levels depends on the structure that its search ended in, which all the methods share. In 76 such layers a second search moved it by a mean 22% (0.24 eV) in r²SCAN+rVV10, and by up to 2 eV, with a change of sign. It moved 78 plain overlayers' shifts by a mean 4%, and seven of those by 0.05 to 0.5 eV.", "lowest_structure_in_r²SCAN+rVV10": "Back bonds broken in the cell: 50. Added atoms that lie beneath a neighbour: 6. Atoms other than H, N, O, S and halogens that lie over 1.2 Å from the starting places that they best match: 24 C (up to 2.6 Å; 6 lifted by over 1.5 Å, and at most 1.9) and 24 Si (up to 1.8 Å). With so many moved, another matching of the atoms could give far fewer broken and new bonds. New bonds among the surface's own atoms: 38 C–Si and 6 Si–Si.", "reaction_energies_eV (negative is downhill)": [{"reaction": "1/2 O₂(g) → O(surface)", "mean_from_the_starting_surface": {"r²SCAN+rVV10": -3.86, "RPBE": -3.29, "rev-vdW-DF2": -3.65, "HSE06": -3.68}, "methods_on_its_sign": "they agree", "mean_from_2_to_6_in_the_cell": {"r²SCAN+rVV10": -4.02, "RPBE": -3.43, "rev-vdW-DF2": -3.78, "HSE06": -3.81}}, {"reaction": "O(g) → O(surface)", "mean_from_the_starting_surface": {"r²SCAN+rVV10": -6.69, "RPBE": -6.19, "rev-vdW-DF2": -6.73, "HSE06": -6.39}, "methods_on_its_sign": "they agree"}, {"reaction": "H₂O(g) → O(surface) + H₂(g)", "mean_from_the_starting_surface": {"r²SCAN+rVV10": -1.38, "RPBE": -0.93, "rev-vdW-DF2": -1.23, "HSE06": -1.06}, "methods_on_its_sign": "they agree"}], "taking_off_an_atom": {"about": "The energy to take one atom of the surface into the gas, alone or with ligands from within 5 Å. PET-MAD-S ranked up to 12 unlike atoms that have enough within that reach, mostly with only their own and the nearest others, and DFT relaxed what the easiest of those left behind. That had no further search, so each value is an upper bound on its reaction's energy in this cell. A lone atom was taken from a modified site. Bonds and moves are net changes, since a like atom can drop into the hole. Only these products were tried.", "from_this_surface": [{"leaves_as": "Si(g)", "its_unpaired_electrons_in_r²SCAN+rVV10": 2, "energy_eV": {"r²SCAN+rVV10": 11.32, "RPBE": 10.22, "rev-vdW-DF2": 10.98, "HSE06": 11.19}, "methods_on_the_sign": "they agree", "bonds_cut": {"C–Si": 3, "Si–O": 1}, "net_bonds_gained_by_the_rest": {"C–O": 1}, "atoms_tried": 1, "largest_move_of_the_rest_Å": 1.38}, {"leaves_as": "SiO(g)", "its_unpaired_electrons_in_r²SCAN+rVV10": 0, "energy_eV": {"r²SCAN+rVV10": 9.71, "RPBE": 7.96, "rev-vdW-DF2": 9.0, "HSE06": 9.5}, "methods_on_the_sign": "they agree", "bonds_cut": {"C–Si": 3, "Si–O": 1}, "net_bonds_gained_by_the_rest": {"C–Si": 1}, "its_ligands": "It had 1 of its 1 ligand already.", "atoms_tried": 10, "largest_move_of_the_rest_Å": 2.27}, {"leaves_as": "CO₂(g)", "its_unpaired_electrons_in_r²SCAN+rVV10": 0, "energy_eV": {"r²SCAN+rVV10": 7.84, "RPBE": 5.65, "rev-vdW-DF2": 6.88, "HSE06": 7.14}, "methods_on_the_sign": "they agree", "bonds_cut": {"C–H": 1, "C–Si": 3, "Si–O": 4}, "net_bonds_gained_by_the_rest": {"Si–H": 1, "Si–Si": 2}, "its_ligands": "It had none of its 2 ligands, and took 2 from other atoms.", "atoms_tried": 12, "largest_move_of_the_rest_Å": 1.09}], "from_the_starting_surface": [{"leaves_as": "SiH(g)", "its_unpaired_electrons_in_r²SCAN+rVV10": 1, "energy_eV": {"r²SCAN+rVV10": 8.94, "RPBE": 7.86, "rev-vdW-DF2": 8.6, "HSE06": 8.72}, "methods_on_the_sign": "they agree", "bonds_cut": {"C–Si": 3, "Si–H": 2}, "net_bonds_gained_by_the_rest": {"C–H": 1}, "its_ligands": "It had 1 of its 1 ligand, but by the net change it left 1 of those behind, and took 1 from other atoms.", "atoms_tried": 1, "largest_move_of_the_rest_Å": 1.93}]}, "the_modified_layer": {"about": "All in r²SCAN+rVV10, as means over each group. For the surface's own atoms, two numbers are the values before and after the modification. Bonds are judged by distance. A back bond joins two of the starting surface's atoms, other than H and terminal groups, and counts as broken once it's 25% longer or another atom has gone into it. ICOHP (more negative for a stronger covalent bond, and not a bond energy) and the bond order ICOBI come from our DFT code's own, still provisional projection, and compare only between bonds of the same elements. Bader's charges are left out where their basins are in doubt. Löwdin's depend on the projection, and show only trends.", "added_atoms": [{"atoms": "6 O, bonded to 2 Si, with at least one of those over 0.6 Å above it", "height_over_those_Å": 0.0, "Bader_charge_e": -1.7, "Löwdin_charge_e": -0.82, "O–Si": {"length_Å": 1.614, "ICOHP_eV": -8.88, "ICOBI": 0.74}}], "lowest_and_highest_added_atom_over_the_starting_top_Å": [-2.5, -2.48], "mean_distance_to_the_nearest_like_added_atom_Å": {"O": 2.92}, "the_surface's_atoms": [{"atoms": "12 Si, bonded to 1 O of the added atoms", "rise_Å": 0.26, "Bader_charge_e": [2.88, 3.04], "change_of_Löwdin_charge_e": 0.31, "back_bonds_an_atom": {"before": 3.5, "kept": 1.8, "broken": 1.8, "new": {"C": 1.2}}, "kept_back_bonds": {"to": "C", "length_Å": [1.882, 1.867], "ICOHP_eV": [-7.08, -7.39], "ICOBI": [0.833, 0.82]}}], "broken_back_bonds_in_the_cell": 50}, "levels_eV": {"about": "The edges are the highest filled and lowest empty levels on the mesh, from the vacuum over the top face. The whole slab's are often states of its untreated back, so the upper half's take only levels with a third or more of their weight above about the starting slab's middle, and can jump by 1 eV or more as a level crosses that share. They are a thin slab's, which may be surface states, and aren't the bulk's ionisation energy or electron affinity.", "edges": {"r²SCAN+rVV10": {"before": {"whole_slab": [-6.13, -3.29], "upper_half": [-6.39, -3.29]}, "after": {"whole_slab": [-4.18, -1.85], "upper_half": [-4.56, -1.85]}}, "HSE06": {"before": {"whole_slab": [-6.5, -3.08], "upper_half": [-6.76, -3.08]}, "after": {"whole_slab": [-4.57, -1.65], "upper_half": [-4.96, -1.65]}}}, "rise_of_the_vacuum_level_over_the_held_atoms'_potential": {"r²SCAN+rVV10": -2.08, "RPBE": -2.06, "rev-vdW-DF2": -1.97, "HSE06": -2.07}}, "other_structures": {"others_that_r²SCAN+rVV10_relaxed_to_within_0.01_to_0.2_eV_a_cell": 0, "some_with_other_sites_or_bonds (which needn't be the next lowest)": [{"r²SCAN+rVV10_energy_above_this_one_eV_a_cell": 1.64, "added_atoms": "6 O bonded to 1 H and 1 Si. Broken bonds of the surface's own: 0."}]}, "structure": {"about": "Relaxed in r²SCAN+rVV10, in Cartesian Å, and without its 60 deepest atoms.", "cell": [[10.652, 0.0, 0.0], [-5.326, 9.225, 0.0], [0.0, 0.0, 30.0]], "added": ["O -0.05 6.15 10.28", "O -2.55 4.63 10.28", "O 0.01 9.21 10.27", "O -0.10 3.13 10.26", "O 7.97 1.66 10.26", "O -2.54 7.63 10.26"], "others": ["H -1.78 6.15 13.62", "H -1.77 3.07 13.61", "H 1.27 7.69 13.37", "H 6.02 1.88 13.37", "H 3.35 0.33 13.36", "H 1.31 4.59 13.34", "H 1.06 1.21 13.16", "H 3.71 8.89 13.14", "H 5.81 4.62 13.13", "H 5.82 7.65 13.12", "H 3.55 3.10 12.94", "H 3.56 6.13 12.91", "C -1.78 6.15 12.52", "C -1.76 3.06 12.51", "C 0.96 7.69 12.32", "C 6.18 1.60 12.31", "C 3.51 0.06 12.31", "C 0.98 4.60 12.29", "C 0.92 1.47 12.10", "C 3.57 9.16 12.08", "C 6.14 4.61 12.07", "C 6.13 7.67 12.06", "Si 0.01 6.14 11.90", "Si -2.66 4.61 11.89", "Si 5.32 0.01 11.89", "Si 7.99 1.54 11.88", "Si 0.01 3.07 11.87", "Si -2.67 7.68 11.87", "C 3.55 3.07 11.83", "C 3.54 6.14 11.81", "Si 10.64 0.01 11.35", "Si 2.66 1.49 11.35", "Si 5.37 3.04 11.33", "Si 2.61 7.71 11.33", "Si 5.35 6.14 11.28", "Si 2.61 4.60 11.28", "Si 0.00 0.01 8.85", "Si 2.66 1.51 8.85", "Si 2.63 7.71 8.85", "Si 5.36 3.06 8.85", "Si 5.35 6.15 8.84", "Si 2.62 4.61 8.84", "Si -0.02 6.15 8.67", "Si -2.64 4.61 8.67", "Si 0.00 9.22 8.66", "Si -0.02 3.08 8.66", "Si -2.64 7.67 8.66", "Si 7.99 1.56 8.66", "C 4.43 4.60 8.22", "C 4.43 7.69 8.21", "C 1.77 3.06 8.16", "C -3.56 9.22 8.15", "C 4.43 1.54 8.15", "C 1.77 6.16 8.15", "C 9.77 1.53 8.10", "C 7.10 0.01 8.10", "C 7.10 6.14 8.10", "C 7.10 3.09 8.09", "C -0.88 7.69 8.05", "C -0.88 4.62 8.05"]}, "run_times": ["r²SCAN+rVV10 relaxation of the starting surface in our DFT code, with other functionals' single points (120 atoms): 1,669 s on 16 vCPUs (Intel Xeon).", "r²SCAN+rVV10 relaxations of a gas in our DFT code, with other functionals' single points, 8 runs (1 to 3 atoms): 29 to 800 s each on 8 vCPUs (AMD EPYC).", "r²SCAN+rVV10 relaxations with the treatment undone, in our DFT code (120 atoms): 89 s on 16 vCPUs (AMD EPYC).", "r²SCAN+rVV10 relaxations of the surfaces that products leave behind, in our DFT code, with other functionals' single points, 3 runs (118 to 124 atoms): 731 to 3,569 s each on 16 vCPUs (AMD EPYC, Intel Xeon).", "HSE06 single points in our DFT code, from r²SCAN+rVV10's states (120 atoms): 1,717 s on 32 vCPUs (Intel Xeon).", "HSE06 single points in our DFT code, from r²SCAN+rVV10's states, 2 runs (118 to 126 atoms): 40 to 99 s each on one H100.", "basin hopping on the learned potentials PET-MAD-XS and PET-MAD-S (1.6), 2 runs (126 atoms): 1,398 to 1,555 s each on 16 vCPUs (Intel Xeon).", "random changes to structures, with no calculation: 14 s on 4 vCPUs (Intel Xeon).", "relaxations with a learned potential, and not DFT (126 atoms): 27 s on one shared H100.", "r²SCAN+rVV10 relaxations of a coverage's candidates in our DFT code, with other functionals' single points, 2 runs (126 atoms): 660 to 1,726 s each on 16 vCPUs (AMD EPYC, Intel Xeon 6975P-C)."]}